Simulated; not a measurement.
{"formula": "HfNbC2", "space_group": "R-3m", "property": "relaxed structure and formation energy", "method": {"name": "r²SCAN", "program": "dft", "known_error": "On alloys and other crystals with few anions or none in our tests, it missed measured formation enthalpies by 0.05 eV per atom and volumes by 1.5% on average. Its competing phases and elements may have used any of our builds. Put on one zero, their energies agreed within 0.13 meV per atom in nine of ten, but about one magnetic run in fifty ended in another state."}, "notes": ["A learned potential took the relaxation's first steps, and DFT finished it. No distortion of lower symmetry was looked for, except any that an order of spins or orbitals brings, so the crystal may be unstable against one.", "The values with spin–orbit coupling rest on a further run, with no atom moved. All the others leave it out.", "The hull is built from a list of measured and predicted phases of these elements, in the same method. Most of those were relaxed by a learned potential and then loosely by DFT, which in a few left the potential's cell as it was.", "In our tests the cohesive energies of 22 transition metals missed by 0.4 eV per atom on average, and a compound carries its elements' errors in proportion.", "The states at the Fermi level are averaged over about 0.1 eV.", "The formation energy is relative to hcp Hf, bcc Nb and graphite.", "Our list of phases has no other structure of this formula, so none was compared.", "The relaxed crystal is itself among the listed phases, one from the Materials Project."], "structure": {"cell": {"a": 3.218, "c": 15.81}, "sites": [["Hf", "3a", 0, 0, 0], ["Nb", "3b", 0, 0, 0.5], ["C", "6c", 0, 0, 0.2477]], "relaxed_in": "r²SCAN", "before_relaxation": {"source": "a calculated one from the Materials Project", "space_group": "R-3m", "cell": {"a": 3.224, "c": 15.831}, "sites": [["Hf", "3a", 0, 0, 0], ["Nb", "3b", 0, 0, 0.5], ["C", "6c", 0, 0, 0.2484]]}}, "values": {"formation_energy_eV_per_atom": -0.88, "energy_above_hull_meV_per_atom": 0, "cohesive_energy_eV_per_atom": 7.89, "band_gap_eV": 0.0, "states_at_fermi_level_per_eV_per_atom": 0.31, "unenhanced_sommerfeld_coefficient_mJ_per_K2_per_mol_of_atoms": 0.73, "density_g_per_cm3": 10.38, "volume_Å3_per_atom": 11.81, "magnetic_order": "none", "formation_energy_with_spin_orbit_eV_per_atom": -0.88, "band_gap_with_spin_orbit_eV": 0.0, "states_at_fermi_level_with_spin_orbit_per_eV_per_atom": 0.31, "dimensions_of_bonding": 3, "is_polar": false, "nearest_neighbours_Å": {"Nb–C": 2.26, "Hf–C": 2.3}, "neighbours": {"Hf": "6 C at 2.30 Å, 6 Hf at 3.22 Å and 6 Nb at 3.22 Å [HfC₆ octahedron]", "Nb": "6 C at 2.26 Å, 6 Nb at 3.22 Å and 6 Hf at 3.22 Å [NbC₆ octahedron]", "C": "3 Nb at 2.26 Å and 3 Hf at 2.30 Å"}, "lowest_mixture_of_other_formulas": [{"formula": "Hf2NbC3", "space_group": "P-3m1", "share_of_atoms": 0.75, "formation_energy_eV_per_atom": -0.952, "structure_is_from": "OQMD"}, {"formula": "Nb6C5", "space_group": "C2/m", "share_of_atoms": 0.229, "formation_energy_eV_per_atom": -0.699, "structure_is_from": "the Materials Project"}, {"formula": "C", "share_of_atoms": 0.021}], "energy_above_that_mixture_meV_per_atom": -6}, "notes_on_the_results": {"notes": ["Through its 6 C, Hf shares edges with 6 Hf and 6 Nb, and corners with 6 Nb. Through its 6 C, Nb shares edges with 6 Hf and 6 Nb, and corners with 6 Hf.", "No lower state came from starting with parallel spins."]}, "run_times": {"relaxation_and_ground_state": ["The learned potential PET-MAD, first guess at the structure, which DFT may not use (4 atoms): 10 s on 4 vCPUs (Intel Xeon).", "r²SCAN single point, 4 runs (4 atoms): from 5 s (196 k-points, spin-polarised) to 8 s (864 k-points, light settings) on 4 vCPUs, summing to 27 s.", "r²SCAN relaxation (4 atoms, 864 k-points, 5 steps): 8 s on 4 vCPUs (AMD EPYC).", "r²SCAN relaxation (4 atoms, 5,324 k-points, 4 steps): 7 s on 16 vCPUs (AMD EPYC).", "r²SCAN single point with band energies (4 atoms, 864 k-points, bands at 396 k-points): 10 s on 4 vCPUs (AMD EPYC).", "r²SCAN single point with density of states (4 atoms, 2,916 k-points): 11 s on 4 vCPUs (Intel Xeon).", "r²SCAN+SOC single point with density of states (4 atoms, 2,916 k-points): 12 s on 16 vCPUs (AMD EPYC).", "Together these used 9.5 vCPU-minutes."]}}